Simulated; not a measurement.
{"formula": "Ni2MnSn", "space_group": "Fm-3m", "property": "surface energy and work function", "of": {"face": "(1 0 0)", "termination": "half a plane of Ni, with MnSn at 1.50 Å beneath it as cut"}, "method": {"name": "r²SCAN on a slab", "program": "dft", "known_error": "In our r²SCAN tests on four faces of Fe and Ni, work functions were 0.25 to 1.0 eV too low, and Fe's mean surface energy matched measurement; other magnets' are untested."}, "notes": ["Those differ slightly, which adds to the error of any difference between the runs, and can by itself fail a check.", "The slab was started in the crystal's magnetic order, and no other was tried at the face.", "The surface stress is rough: in our test on one face of a metal, it went from 0.8 to 1.9 N/m with the mesh and the thickness.", "The moments are sizes, for each element's outermost atoms, however deep those lie. Each is within a sphere whose radius is about 0.4 of its atom's shortest bond, so a change in that bond at the face changes the value by that alone.", "The cut leaves half of one plane on each side, and a face that ends in a whole plane can have very different values.", "The cut breaks 22.1 Ni–Mn (2.61 Å), 22.1 Ni–Ni (3.01 Å), 22.1 Ni–Sn (2.61 Å) and 11.0 Mn–Sn (3.01 Å) bonds per nm², for the two new faces together.", "The slab is bare and stoichiometric. A learned potential (PET-OMat) chose its cut and starting positions, from which r²SCAN relaxed it. A reconstruction may have been missed, and no other thickness was tried.", "The values leave out spin–orbit coupling.", "The remaining notes are on the crystal's structure and ground state.", "r²SCAN can give a metal moments that are too large, or that the real one lacks, and can choose the wrong order."], "structure": {"cell": {"a": 6.019}, "sites": [["Ni", "8c", 0.25, 0.25, 0.25], ["Mn", "4a", 0, 0, 0], ["Sn", "4b", 0.5, 0.5, 0.5]], "relaxed_in": "r²SCAN", "starting_structure": "a measured one from the Crystallography Open Database", "slab": {"atoms": 32, "thickness_A": 12.0, "surface_cell": {"a": 4.26, "b": 8.51, "gamma": 90.0}}}, "values": {"surface_energy_J_per_m2": 1.84, "work_function_eV": 4.24, "tensile_surface_stress_averaged_over_directions_N_per_m": 0.0, "outer_atoms_move_out_from_slab_middle_A": {"Ni": -0.37}, "moment_within_spheres_of_topmost_atoms_μB": {"Mn": 3.83}, "their_moment_within_spheres_in_the_crystal_μB": {"Mn": 3.84}}, "ground_state": {"method": "r²SCAN", "program": "dft", "energy_above_hull_meV_per_atom": 11, "magnetic_order": "ferromagnetic"}, "notes_on_the_results": {"notes": ["Another cut of this face gives 1.81 J/m², as the mean of its two sides."]}, "run_times": {"this_property": ["The learned potential PET-OMat, first guess at the structure, which DFT may not use (4 atoms): 10 s on 4 vCPUs (AMD EPYC).", "The learned potential PET-OMat, screening and relaxations of candidate slabs, 3 runs (at most 96 atoms): from 28 s (1 face) to 2.5 min (8 faces) on 16 vCPUs (AMD EPYC), summing to 3.5 min.", "r²SCAN relaxation in a fixed cell, 2 runs (spin-polarised, cell with vacuum, 4 steps): 81 s (20 atoms, 54 k-points) and 98 s (12 atoms, 81 k-points) on 4 vCPUs.", "r²SCAN relaxation in a fixed cell, 3 runs (spin-polarised, cell with vacuum): from 27 s (16 atoms, 81 k-points, 4 steps) to 88 s (32 atoms, 45 k-points, 5 steps) on 16 vCPUs (AMD EPYC), summing to 2.7 min.", "r²SCAN single point (20 atoms, 117 k-points, spin-polarised, cell with vacuum): 27 min on 4 vCPUs (Intel Xeon Platinum 8488C).", "r²SCAN single point, 4 runs (spin-polarised): from 40 s (12 atoms, 169 k-points, cell with vacuum) to 97 s (4 atoms, 3,627 k-points) on 4 vCPUs, summing to 4.3 min.", "r²SCAN single point, 5 runs (spin-polarised): from 41 s (16 atoms, 169 k-points, cell with vacuum) to 2.7 min (8 atoms, 2,002 k-points) on 16 vCPUs (AMD EPYC), summing to 7.9 min.", "Together these used 6.0 vCPU-hours.", "These runs were for 5 cuts of its faces together."]}}